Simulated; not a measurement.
{"formula": "RbCoCl3", "space_group": "P6_3/mmc", "property": "phonon spectrum", "method": {"name": "harmonic phonons by finite displacements in r²SCAN+U+rVV10", "program": "The DFT code for the forces and phonopy 4.13 for the interpolation, with our own scripts for the force constants and sums", "known_error": "In our tests of r²SCAN on magnetic insulators, mostly with a U, the highest optical frequency at Γ, without any longitudinal shift, was typically 1% from the measured one and at worst 35% (17 crystals), and the entropy, which lacks the spins' part, up to 22% too low (4)."}, "notes": ["The force constants are from frozen waves at 6 distinct wavevectors, on a superlattice that is at least 11 Å across.", "Its magnetic state has less symmetry than its space group, as has any distortion that comes with it, which can split modes, and where it makes two kinds of one named point, the softer is listed.", "The LO–TO splitting is from Born charges and ε∞ found by perturbation theory with PBEsol+U, on the crystal as relaxed in PBEsol+U, with a U of 3.32 eV on Co, so the longitudinal modes and the highest frequency are less sure than the rest.", "The sums over the modes are given whether or not the crystal survives to each temperature, and leave out anharmonicity, thermal expansion and the spins' part.", "An instability between the calculated wavevectors could be missed, as could a weak one to a uniform strain.", "The Debye temperature is that of a Debye spectrum with the same mean frequency, and can lie far from the usual one, which rests on the sound waves.", "The dispersion's lines are in the reciprocal axes of the conventional cell, and run from Γ up to the wave that doubles the primitive cell. A point with * is interpolated, which is least sure for the lowest branches, and can make a real mode imaginary. At ζ = 0 the longitudinal modes have their shift for that direction. The moments make some equivalent directions unlike. Each line is only one of those, and its indices don't say which.", "The remaining notes are on the crystal's structure and ground state.", "In our tests on five chlorides and bromides, the gap in r²SCAN with a U was up to 1.5 eV too narrow.", "r²SCAN+U+rVV10 can choose the wrong magnetic order, or give one to a crystal that really has none."], "caution": "Some of these results are doubtful; see the notes after them.", "structure": {"cell": {"a": 6.951, "c": 5.897}, "sites": [["Rb", "2c", "1/3", "2/3", 0.25], ["Co", "2a", 0, 0, 0], ["Cl", "6h", 0.8378, 0.6756, 0.25]], "relaxed_in": "r²SCAN+U+rVV10 (U = 2.3 eV on Co)", "starting_structure": "a calculated one from the Materials Project"}, "values": {"has_imaginary_modes": null, "highest_frequency_cm-1": 290, "optical_frequencies_at_gamma_cm-1": [49, 51, 55, 62, 62, 74, 74, 116, 117, 123, 123, 128, 131, 132, 162, 167, 167, 188, 192, 192, 200, 200, 229, 254, 254, 278, 288], "frequencies_at_zone_boundary_cm-1": {"M": [15, 43, 43, 47, 51, 64, 76, 78, 78, 82, 117, 118, 122, 127, 134, 138, 146, 159, 160, 168, 183, 186, 200, 202, 214, 227, 255, 269, 269, 290], "A": [44, 44, 44, 44, 52, 52, 75, 75, 75, 75, 100, 100, 130, 130, 143, 143, 143, 143, 170, 170, 170, 170, 232, 232, 232, 232, 242, 242, 278, 278], "L": [46, 46, 54, 54, 67, 67, 73, 73, 85, 85, 114, 114, 127, 127, 137, 137, 145, 145, 170, 170, 180, 180, 226, 226, 230, 230, 247, 247, 264, 264]}, "dispersion_cm-1": {"(ζ, 0, 0)": {"ζ = 0": [0, 0, 0, 49, 51, 55, 62, 62, 74, 95, 116, 117, 123, 123, 128, 131, 132, 162, 167, 171, 188, 192, 192, 200, 200, 229, 254, 278, 281, 288], "ζ = 1/4*": [10, 26, 47, 48, 48, 58, 63, 66, 78, 93, 116, 117, 122, 125, 130, 135, 139, 161, 164, 170, 185, 189, 200, 201, 202, 228, 254, 272, 280, 287], "ζ = 1/2": [15, 43, 43, 47, 51, 64, 76, 78, 78, 82, 117, 118, 122, 127, 134, 138, 146, 159, 160, 168, 183, 186, 200, 202, 214, 227, 255, 269, 269, 290]}, "(ζ, ζ, 0)": {"ζ = 0": [0, 0, 0, 49, 51, 55, 62, 62, 74, 95, 116, 117, 123, 123, 128, 131, 132, 162, 167, 171, 188, 192, 192, 200, 200, 229, 254, 278, 281, 288], "ζ = 1/3*": [16, 45, 45, 51, 59, 59, 77, 77, 81, 82, 117, 117, 125, 125, 139, 139, 139, 160, 164, 164, 182, 198, 198, 201, 202, 227, 268, 270, 274, 275], "ζ = 1/2": [15, 43, 43, 47, 51, 64, 76, 78, 78, 82, 117, 118, 122, 127, 134, 138, 146, 159, 160, 168, 183, 186, 200, 202, 214, 227, 255, 269, 269, 290]}, "(0, 0, ζ)": {"ζ = 0": [0, 0, 0, 49, 55, 62, 62, 62, 74, 74, 116, 117, 123, 123, 128, 131, 132, 167, 167, 188, 192, 192, 200, 200, 229, 235, 254, 254, 278, 288], "ζ = 1/4*": [19, 19, 47, 50, 59, 59, 72, 73, 73, 79, 93, 93, 121, 128, 128, 149, 150, 170, 170, 170, 173, 173, 216, 216, 236, 239, 247, 247, 277, 284], "ζ = 1/2": [44, 44, 44, 44, 52, 52, 75, 75, 75, 75, 100, 100, 130, 130, 143, 143, 143, 143, 170, 170, 170, 170, 232, 232, 232, 232, 242, 242, 278, 278]}}, "density_of_states": {"bin_width_cm-1": 20, "percent_of_modes": [1, 2, 13, 12, 7, 5, 11, 7, 12, 5, 5, 7, 4, 7, 1]}, "mean_frequency_cm-1": 143, "mean_frequency_by_element_cm-1": {"Rb": 60, "Co": 161, "Cl": 165}, "debye_temperature_of_the_mean_frequency_K": 274, "widest_gap_cm-1": 0, "zero_point_energy_meV_per_atom": 26.6, "vibrational_free_energy_meV_per_atom": {"50 K": 25, "100 K": 20, "200 K": -4, "298 K": -39, "600 K": -190, "1000 K": -450}, "vibrational_entropy_J_per_K_mol_atoms": {"50 K": 6.1, "100 K": 15.5, "200 K": 29.6, "298 K": 38.9, "600 K": 55.9, "1000 K": 68.5}, "isochoric_heat_capacity_J_per_K_mol_atoms": {"50 K": 9.7, "100 K": 17.4, "200 K": 22.5, "298 K": 23.8, "600 K": 24.6, "1000 K": 24.8}, "isochoric_specific_heat_at_298_K_J_per_g_K": 0.474, "mean_on_site_force_constant_N_per_m": {"Rb": 20, "Co": 108, "Cl": 66}, "rms_displacement_along_one_axis_at_298_K_Å": null, "rms_displacement_along_one_axis_at_0_K_Å": null, "rms_displacement_by_axis_at_298_K_Å": null}, "measured": ["Measured: highest zone-centre phonon 272.6 cm⁻¹ (hexagonal perovskite, single crystal, 11 K, polarized Raman scattering)."], "ground_state": {"method": "r²SCAN+U+rVV10", "program": "dft", "energy_above_hull_meV_per_atom": 0, "magnetic_order": "antiferromagnetic"}, "notes_on_the_results": {"notes": ["The optical frequencies at Γ are without the shift of the longitudinal modes, which takes none above the highest.", "The zone's boundary is listed only where a wave doubles the cell. The softest mode there has 62% of its kinetic energy on Cl and 33% on Co, and moves the atoms mostly along c.", "The spectrum has no gap wider than 6 cm⁻¹.", "A mode at Γ or on the zone's boundary is too soft, beside the calculation's noise, to be sure of its frequency or that it's real, so the displacements are unsettled and may be far off, and the sums at 50 to 200 K are less sure than the rest.", "The forces are those of its calculated antiferromagnetic order at 0 K."]}, "run_times": {"this_property": ["r²SCAN+U+rVV10 single point, 48 runs (spin-polarised): from 26 s (20 atoms, 32 k-points) to 2.1 min (40 atoms, 16 k-points) on 16 vCPUs, summing to 60 min.", "PBEsol+U single point, 4 runs (20 atoms, spin-polarised): from 13 s (12 k-points, light settings) to 29 s (24 k-points) on 4 vCPUs (AMD EPYC), summing to 80 s.", "PBEsol+U single point (20 atoms, 80 k-points, spin-polarised): 18 s on 16 vCPUs (AMD EPYC).", "PBEsol+U search for the lowest filling of the orbitals, 2 runs (20 atoms, 8 k-points, spin-polarised, light settings): 19 to 93 s each on 4 vCPUs (AMD EPYC).", "PBEsol+U relaxation (20 atoms, 24 k-points, spin-polarised, 5 steps): 13 s on 16 vCPUs (AMD EPYC).", "PBEsol+U single point with band energies, 2 runs (20 atoms, 80 k-points, spin-polarised): 16 s (bands at 17 k-points) and 26 s (bands at 59 k-points) on 16 vCPUs (AMD EPYC).", "PBEsol+U DFPT permittivity and Born charges with their ground state (20 atoms, 36 k-points, 144-point k-mesh for the field's response in a reduced basis, spin-polarised): 3.3 min on 16 vCPUs (AMD EPYC).", "phonopy, phonon spectrum and thermal properties from given force constants (10 atoms): 3 s on 4 vCPUs (AMD EPYC).", "phonopy, phonon density of states from given force constants (10 atoms): 2 s on 4 vCPUs (AMD EPYC).", "phonopy, phonon dispersion from given force constants (10 atoms): 2 s on 4 vCPUs (AMD EPYC).", "Together these used 17 vCPU-hours."]}}